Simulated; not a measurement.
{"formula": "HoTaO4", "space_group": "C2/c", "property": "point defect", "of": {"defect": "O vacancy", "site": ["O", "8f", 0.2442, 0.4687, 0.2133]}, "method": {"name": "r²SCAN supercell at one k-point, searched from several starting structures in PBEsol, corrected for its size, and set against HSE06's band edges", "program": "VASP 6.6.1, with our DFT code for the band edges and the permittivity, our DFT code for the search for higher spins, and pydefect 0.10.1 for the correction", "known_error": "Seven anion vacancies' levels were 0.6 eV from measured ones on average; formation energies were 0.5 eV off for Schottky and Frenkel pairs, nearly all in halides, and a like calculation of neutral oxygen vacancies was 0.8 eV off."}, "notes": ["Charges from +2 to −2 were calculated, in a supercell of 60 atoms whose images lie 9.8 Å apart. There, at one mean-value k-point, away from Γ, VASP relaxed eleven defect structures with PBEsol, and then, with r²SCAN, the best at each charge that the defect held. A relaxation stops, often at its first step in the second functional, once it is predicted to gain under 4 meV more in the first or 8 meV in the second, and that gain is counted. One that runs out of steps may have up to 50 meV left. The size correction (after Kumagai and Oba) uses a static permittivity of 13 to 29 by axis. Of two sites it is on the one that is lowest at a charge of +2, by 0.11 eV in PBEsol. Its other charges were started only there, and on another site its levels may differ.", "The remaining notes are on the crystal's structure and ground state.", "Ho is calculated as trivalent, with its 4f electrons held in the core, so their moment and levels are left out. Its PAW file is pslibrary's, regenerated with an added f projector that was set by agreement with VASP.", "The gap in r²SCAN is usually too narrow, but the 4f levels that are left out, above all Pr's and Tb's, can really lie inside a wide gap, and make the real one narrower still.", "The ground state's values with spin–orbit coupling are our DFT code's without it, plus the changes that VASP finds in r²SCAN, since our DFT code can't add it with our PAW files that hold 4f electrons in the core."], "caution": "Some of these results are doubtful; see the notes after them.", "structure": {"cell": {"a": 6.963, "b": 10.901, "c": 5.048, "beta": 130.83}, "sites": [["Ho", "4e", 0, 0.1312, 0.25], ["Ta", "4e", 0, 0.6026, 0.25], ["O", "8f", 0.1587, 0.2894, 0.6604], ["O", "8f", 0.2442, 0.4687, 0.2133]], "relaxed_in": "r²SCAN", "starting_structure": "a calculated one from the Materials Project"}, "values": {"host_band_gap_eV": 5.72, "stable_charges": [2, 1, 0, -1, -2], "transition_levels": [{"charges": "+2/+1", "above_valence_band_eV": 3.49, "below_conduction_band_eV": 2.23}, {"charges": "+1/0", "above_valence_band_eV": 3.85, "below_conduction_band_eV": 1.87}, {"charges": "0/-1", "above_valence_band_eV": 5.11, "below_conduction_band_eV": 0.61}, {"charges": "-1/-2", "above_valence_band_eV": 5.55, "below_conduction_band_eV": 0.17}], "formation_energy_with_fermi_level_at_valence_band_top_eV": {"+2": -5.59, "+1": -2.1, "0": 1.75, "-1": 6.86, "-2": 12.4}, "formation_energy_with_fermi_level_in_mid_gap_eV": 0.13, "growth_for_these_energies": {"favours_the_defect": "most", "chemical_potentials_from_elements_at_0_K_eV": {"O": -4.65}, "in_equilibrium_with": ["elemental Ta", "solid Ho₃TaO₇ (structure by analogy)"]}, "opposite_growth": {"chemical_potentials_from_elements_at_0_K_eV": {"O": -1.1}, "in_equilibrium_with": ["O₂ gas at 1000 K and 1 bar"], "adds_to_formation_energy_eV": 3.55}, "unpaired_electrons": {"+2": 0, "+1": 1, "0": 0, "-1": 1, "-2": null}, "capture_of_a_carrier": {"charge_before": 1, "captures": "hole", "zero_phonon_line_eV": 3.49, "relaxation_energy_eV": 1.41, "mean_phonon_energy_meV": 44, "huang_rhys_factor": 32.0, "classical_barrier_to_nonradiative_capture_eV": 0.76, "emission_peak_if_radiative_eV": 2.08, "emission_width_at_300_K_eV": 0.71}}, "ground_state": {"method": "r²SCAN", "program": "our DFT code", "energy_above_hull_meV_per_atom": 0, "magnetic_order_without_4f_moments": "none"}, "notes_on_the_results": {"notes": ["Aligned by the mean electrostatic potential, HSE06's valence-band top lies 0.71 eV below r²SCAN's, and its conduction-band bottom 0.37 eV above r²SCAN's, whose gap is 4.64 eV with the supercell's settings. These values leave out spin–orbit coupling, which narrows the ground state's gap by 0.04 eV. The 4f electrons of Ho are held in the core, so any band edge, level or trapping that they would bring is left out. Unless it is said below, a deep level stays put while those edges move, so its depth changes by that edge's shift.", "At a charge of +2, its 2 nearest Ta (at first 1.94 to 2.34 Å away) move by 0.1 to 0.6 Å outwards, and its nearest Ho (at first 2.32 Å away) moves about 0.2 Å outwards. At a charge of +1, with one unpaired electron and 58% of the atoms' spin on one Ta, its 2 nearest Ta (at first 1.94 to 2.34 Å away) move about 0.1 Å outwards, and its nearest Ho (at first 2.32 Å away) moves about 0.1 Å outwards. At a charge of 0, its 2 nearest Ta (at first 1.94 to 2.34 Å away) move by under 0.05 Å on average, and its nearest Ho (at first 2.32 Å away) moves by under 0.05 Å on average. At a charge of −1, with one unpaired electron and 58% of the atoms' spin on one Ta, its 2 nearest Ta (at first 1.94 to 2.34 Å away) move about 0.1 Å inwards, and its nearest Ho (at first 2.32 Å away) moves about 0.05 Å inwards. At a charge of −2, with two unpaired electrons and 74% of the atoms' spin on two Ta, its 2 nearest Ta (at first 1.94 to 2.34 Å away) move about 0.15 Å inwards, and its nearest Ho (at first 2.32 Å away) moves about 0.05 Å inwards.", "Where a closed shell's last filled and first empty orbitals lay close in energy and were at least partly localised, our DFT code relaxed it in r²SCAN both without spin and as a triplet. For the charge of −2, where they lay 0.52 eV apart, the triplet was then relaxed in VASP too, and there it lies 0.06 eV lower than the closed shell, and so takes its place. So the spin at −2 is unsure in r²SCAN. No state with opposed spins and no net moment was sought.", "At a charge of +1 the defect can capture a hole from the valence-band top, which frees 3.49 eV. The atoms then move, by 6.8 amu^½ Å in mass-weighted distance, and give 1.41 eV to phonons, so the emission peaks at 2.08 eV. Of that relaxation, 0.41 eV is the correction for the cell's size, mostly for the ions' polarisation beyond it. The motion and its forces are only those within the cell. By the forces that set off that motion, the phonons' mean energy is 44 meV, and so the Huang–Rhys factor is 32. That makes the band 0.59 eV wide at half its height in the cold, and 0.71 eV at 300 K. The two states' parabolas cross 0.76 eV up, which is the classical barrier to capture without light. Any error in HSE06's gap passes into these energies. Stiff modes rule the phonons' mean energy, so the Huang–Rhys factor is a lower bound. The hole is taken from its band's edge, though by this method it first traps itself in this crystal, by 0.45 eV, which would lower the zero-phonon line by as much. In our tests in GaN, this method's emission peaks were 0.15 to 0.9 eV too low.", "That near the conduction-band bottom, and at so high a charge, (−1/−2) may not lie in the gap at all, given the error of the correction for the cell's size.", "O₂ is taken as no richer than at 1000 K and 1 bar, and all else is at 0 K. With the Fermi level less than 2.79 eV above the valence-band top its energy is below zero, so it would form until it had pushed the Fermi level back.", "The level (−1/−2) lies inside r²SCAN's own conduction band, and would leave the gap if it moved with that edge to HSE06's. By this method, the last electron at a charge of −1 and −2 is bound hardly more deeply, if at all, than one that traps itself in the perfect crystal, which gains 0.63 eV with its self-interaction avoided. So it may belong or pass to the host, and those charges may not be stable. Each charge's spin was chosen at a k-point that splits degenerate levels, and in PBEsol unless another came close there or a triplet was run as above, so a higher one may be the true one. In such a compound of Ta, HSE06's gap may be too wide as well as too narrow, and the levels' depths err with it. The edges' error also passes into the formation energies of charged states, and of those with a shallow or localised carrier.", "Another form of this crystal is 3 meV per atom lower, so this one may be unstable to a distortion that this supercell can't hold."]}, "run_times": {"this_property": ["Our DFT code, r²SCAN single point (12 atoms, 75 k-points): 6 s on 4 vCPUs (AMD EPYC 9R45).", "Our DFT code, HSE06 single point with band energies (12 atoms, 45 k-points, bands at 4 k-points): 52 s on 16 vCPUs (Intel Xeon).", "Our DFT code, r²SCAN single point with band energies (12 atoms, 147 k-points, bands at 4 k-points): 11 s on 4 vCPUs (Intel Xeon 6975P-C).", "Our DFT code, r²SCAN DFPT Γ-point phonons, permittivity and Born charges with their ground state (12 atoms, 75 k-points, 144-point k-mesh for the field's response in a reduced basis, 672-point k-mesh for the sum of the electric susceptibility): 11 min on 4 vCPUs (Intel Xeon 6975P-C).", "pydefect, finite-size charge corrections, 17 runs: 2 to 4 s each on 4 vCPUs, summing to 39 s.", "Our DFT code, r²SCAN relaxation of a supercell's atoms, to compare its spins, 2 runs (59 atoms, 1 k-point): 2.1 min (3 steps) and 6.5 min (spin-polarised, 5 steps) on 4 vCPUs (Intel Xeon).", "Its runs, timed or not, include those on the perfect crystal, and any on an element, but not those behind its hull of competing phases."]}}